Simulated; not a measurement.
{"formula": "AgCSO3F3", "space_group": "R-3", "property": "Seebeck coefficient against doping and temperature", "of": {"carriers": "electrons"}, "method": {"name": "Boltzmann equation at a constant relaxation time, on HSE06's bands with spin–orbit coupling, as our own script fitted them to its levels and r²SCAN's", "program": "The DFT code and BoltzTraP2 26.3.1", "known_error": "In our only tests with gaps over 1 eV in r²SCAN, on three oxides and TiCoSb, whose gaps reach 2.2 eV, it fell short of all 14 measured coefficients, typically by a third. Our checks add no k-points between the lines that a note describes, so a value can occasionally be off by several times what they show, above all where many bands cross near an edge, as in a supercell."}, "notes": ["Each mass is that of one parabolic band with as many electrons and the same conductivity or Seebeck coefficient.", "While one sign of carrier conducts, the coefficient depends on how the relaxation time changes with energy, and not on its length. The second set of values has scattering in proportion to the density of states, which in doped crystals missed measurements by more, nearly always falling short, and sometimes had the wrong sign.", "The highest power factor is sought among the dopings of 10¹⁷ to 10²¹ per cm³ that give the coefficient the carriers' own sign, and leave the Fermi level within 0.5 eV of the gap.", "Doping only moves the Fermi level in the static crystal's bands, which is crude at 10²¹ per cm³. Phonon drag and polarons are left out, and whether the crystal can be so doped or so heated isn't calculated.", "The remaining notes are on the crystal's structure and ground state.", "r²SCAN+rVV10 puts Cu's and Ag's filled d levels too high, so such a compound's gap is typically 0.8 to 1.5 eV too narrow, and can close."], "caution": "Some of these results are doubtful; see the notes after them.", "structure": {"cell": {"a": 5.147, "c": 32.538}, "sites": [["Ag", "6c", 0, 0, 0.1654], ["C", "6c", 0, 0, 0.3831], ["S", "6c", 0, 0, 0.4399], ["O", "18f", 0.0072, 0.2784, 0.451], ["F", "18f", 0.0277, 0.2562, 0.6304]], "relaxed_in": "r²SCAN+rVV10", "starting_structure": "a measured one from the Crystallography Open Database"}, "values": {"net_doping_per_cm3": [1e+18, 1e+19, 1e+20, 1e+21], "seebeck_coefficient_microvolt_per_K": {"300 K": [-546, -347, -152, -24], "600 K": [-606, -408, -211, -47], "900 K": [-643, -444, -246, -68]}, "seebeck_coefficient_with_scattering_by_density_of_states_microvolt_per_K": {"300 K": [-537, -340, -147, -21], "600 K": [-600, -401, -204, -41], "900 K": [-635, -436, -239, -60]}, "seebeck_coefficient_by_axis_microvolt_per_K": {"a": {"300 K": [-546, -348, -152, -24], "600 K": [-607, -408, -211, -47], "900 K": [-643, -444, -247, -68]}, "c": {"300 K": [null, null, null, null], "600 K": [null, null, null, null], "900 K": [null, null, null, null]}}, "conductivity_over_relaxation_time_1e18_per_ohm_m_s": {"300 K": [0.023, 0.23, 2.3, 20], "600 K": [0.023, 0.23, 2.2, 20], "900 K": [0.022, 0.22, 2.2, 20]}, "conductivity_over_relaxation_time_by_axis_1e18_per_ohm_m_s": {"a": {"300 K": [0.035, 0.35, 3.5, 30], "600 K": [0.034, 0.34, 3.4, 30], "900 K": [0.033, 0.33, 3.3, 30]}, "c": {"300 K": [null, null, null, null], "600 K": [null, null, null, null], "900 K": [null, null, null, null]}}, "fermi_level_above_the_conduction_band_bottom_eV": {"300 K": [-0.11, -0.05, 0.03, 0.31], "600 K": [-0.26, -0.14, 0.0, 0.31], "900 K": [-0.42, -0.24, -0.05, 0.3]}, "conductivity_mass_in_electron_masses": {"300 K": [1.2, 1.2, 1.2, 1.4], "600 K": [1.2, 1.2, 1.3, 1.4], "900 K": [1.3, 1.3, 1.3, 1.4]}, "seebeck_mass_in_electron_masses": {"300 K": [1.5, 1.5, 1.3, 0.79], "600 K": [1.2, 1.2, 1.1, 0.78], "900 K": [1.1, 1.1, 1.0, 0.77]}, "highest_power_factor_over_relaxation_time_1e10_W_per_m_K2_s": {"300 K": 5.4, "600 K": 10, "900 K": 15}, "doping_at_that_power_factor_per_cm3": {"300 K": 8e+19, "600 K": 2e+20, "900 K": 3e+20}, "seebeck_coefficient_at_that_power_factor_microvolt_per_K": {"300 K": -168, "600 K": -169, "900 K": -169}, "gap_of_these_bands_eV": 4.7}, "ground_state": {"method": "r²SCAN+rVV10", "program": "dft", "energy_above_hull_meV_per_atom": 127, "magnetic_order": "none"}, "notes_on_the_results": {"notes": ["The bands are r²SCAN's, corrected by a fit to HSE06's own levels at 34 k-points. Near the edges the fit misses a point that is left out of it by about 2 meV, on average.", "The bands have a gap of 4.70 eV.", "Within 0.3 eV of their bottom, the conduction bands have minima at Γ (one valley).", "The sums count the calculated bands' states within 1.2 eV of the band edges, with BoltzTraP2's limit on the Fermi function's argument (fd._FD_XMAX) set to 60. For the second set, our script finds the mean squared velocity at each energy in bins of 0.005 meV, on up to eight randomly shifted k-meshes.", "BoltzTraP2 interpolated the bands from 249 k-points that symmetry leaves distinct, and misses further points near the edges by about 1 meV. The crystal's lattice planes lie up to 10.8 Å apart, so each k-point near a band edge was put on a line of 16 across the zone, at right angles to those planes. As a check, the sums were repeated with lines of half as many, and with a Fourier series that is smoother from one line to the next, each time with other random shifts. That changes the given tables of Seebeck coefficients and conductivities by 2% or less, with a coefficient's size taken as at least 86 μV/K and at most 500. The values along an axis are null wherever it conducts under 2% as well as the best, since the fit's errors of a few meV can exceed the bands' own dispersion along it.", "The values without an axis are for grains of all orientations side by side. It can conduct under 5% as well along c as it does at best, so the coefficient there is of little use.", "The remaining notes are on the crystal's structure and ground state.", "Its volume ends 6% smaller than in the measured structure from which it began. The calculation leaves out thermal and zero-point expansion."]}, "run_times": {"this_property": ["r²SCAN single point, 2 runs (18 atoms): 7 s (49 k-points) and 15 s (196 k-points) on 4 vCPUs (Intel Xeon 6975P-C).", "r²SCAN single point with band energies, 3 runs (18 atoms, 49 k-points): from 9 s (bands at 18 k-points) to 10 s (bands at 15 k-points) on 4 vCPUs (Intel Xeon), summing to 29 s.", "r²SCAN+SOC single point with band energies, 3 runs (18 atoms, 49 k-points): from 10 s (bands at 4 k-points) to 37 s (bands at 102 k-points) on 16 vCPUs (AMD EPYC), summing to 66 s.", "Gaussian-process model of a hybrid's correction to the bands, 3 runs: 1 to 2 s each on 4 vCPUs (AMD EPYC), summing to 5 s.", "HSE06+SOC single point with band energies, 2 runs (18 atoms, 16 k-points, light settings): 2.1 min (bands at 12 k-points) and 2.5 min (bands at 18 k-points) on 16 vCPUs (AMD EPYC).", "r²SCAN+SOC single point with band energies, 2 runs (18 atoms, 49 k-points, bands at 79 k-points): 32 to 79 s each on 16 vCPUs (Intel Xeon).", "BoltzTraP2, band interpolation and Boltzmann transport, 3 runs (18 atoms, 8 bands): from 13 s (125 irreducible k-points) to 18 s (249 irreducible k-points) on 4 vCPUs (AMD EPYC), summing to 49 s.", "BoltzTraP2, band interpolation and search for valleys (18 atoms, 8 bands, 97 irreducible k-points): 4 s on 4 vCPUs (AMD EPYC).", "Together these used 2.1 vCPU-hours."]}}